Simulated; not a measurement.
{"formula": "SrZn3As3", "space_group": "P6_3/m", "property": "orbital make-up of the electronic states", "method": {"name": "r²SCAN+rVV10, with Löwdin's projections of the states", "program": "our DFT code", "known_error": "In our tests on 61 crystals, our DFT code and VASP agreed within 0.05 eV on a centre and 1 point on a share nine times in ten, but another choice of orbitals often changes a share by 10 to 60% of itself, and typically moves a centre by 0.1 eV, or by 0.3 for an early metal's d and 0.7 for a metal's p."}, "notes": ["Our DFT code projects the states on free atoms' orbitals, made orthogonal by Löwdin's method, and our own script averages over energy, so counts and shares are approximate.", "A shell's centre is the mean energy of the middle 80% of its filled states, over all its element's atoms, and its marks are the means around their 10% and 90% points. Its count includes its share of the bonds, so a formally empty shell has one too.", "In our tests against measurement (in arXiv:1505.05245 and arXiv:2007.11150), r²SCAN put the d states of Zn and Cd 1.6 to 3.2 eV too high.", "Energies are from the Fermi level, and states are counted down to −17 eV. A shell may have gaps between its marks, so its centre is a mean and needn't be a level. Weight in a distant band can pull a mark far out, and the centre too.", "Densities of states are of both spins, and are converged to about 5%, except beside narrow peaks and in dips. Those at the Fermi level are averaged over about 0.1 eV, so beside a steep edge they take in its tail.", "The rest of the states lies in shells that aren't named, such as most elements' outer s, or in no orbital, as between the atoms. Most metals' empty p shells aren't projected on, so their neighbours' counts and shares take in part of that weight.", "The empty d shell of Sr is projected on for the shares, and not for the counts.", "The d shell of Sr is wide enough to take in part of the neighbours' states, so its weight at the Fermi level can be too high."], "structure": {"cell": {"a": 9.73, "c": 4.182}, "sites": [["Sr", "2c", "1/3", "2/3", 0.25], ["Zn", "6h", 0.3915, 0.055, 0.25], ["As", "6h", 0.4079, 0.3149, 0.25]], "relaxed_in": "r²SCAN+rVV10", "starting_structure": "a calculated one from the Alexandria database"}, "values": {"filled_shells": {"Zn 3d": {"electrons_per_atom": 10.0, "centre_eV": -7.0, "lower_mark_eV": -7.2, "upper_mark_eV": -6.7}, "As 4s": {"electrons_per_atom": 1.8, "centre_eV": -10.61, "lower_mark_eV": -11.5, "upper_mark_eV": -6.0}, "As 4p": {"electrons_per_atom": 4.6, "centre_eV": -2.3, "lower_mark_eV": -5.5, "upper_mark_eV": -0.5}}, "states_at_the_fermi_level_per_eV_per_atom": 0.37, "mean_states_per_eV_per_atom_in_ranges_from_the_fermi_level": {"−1.5 to 0 eV": 0.53, "−0.3 to 0 eV": 0.4, "0 to 0.3 eV": 0.34, "0 to 1.5 eV": 0.095}, "shares_at_the_fermi_level_percent": {"As 4p": 86, "Sr 4d": 4, "Zn 3d": 4, "As 4s": 1, "the rest": 6}, "states_at_the_fermi_level_per_eV_per_atom_of_its_element": {"Sr 4d": 0.1, "Zn 3d": 0.032, "As 4s": 0.007, "As 4p": 0.74}}, "ground_state": {"method": "r²SCAN+rVV10", "program": "our DFT code", "energy_above_hull_meV_per_atom": 140, "magnetic_order": "none"}, "notes_on_the_results": {"notes": ["Within 1.5 eV of the Fermi level the density of states, per eV and atom and averaged over about 0.1 eV, is highest (0.60) at −0.95 eV. Unaveraged, it is under 0.002, as in a gap or a very light band, from about +0.53 to +1.53 eV."]}, "run_times": {"this_property": ["Our DFT code, r²SCAN+rVV10 single point with density of states, 2 runs (14 atoms, 225 k-points, 1,024-point k-mesh for the density of states): 21 to 48 s each on 16 vCPUs.", "Of these, the runs added for the analysis of the shells (methods run: r²SCAN+rVV10) used 13 vCPU-minutes.", "Of these, the runs added for the analysis of the Fermi level (methods run: r²SCAN+rVV10) used 5.6 vCPU-minutes.", "A calculation may also rest on runs that weren't added for it."]}}